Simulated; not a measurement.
{"formula": "KTc2O2F9", "space_group": "P2/c", "property": "band gap", "method": {"name": "HSE06, without phonons or spin–orbit coupling", "program": "dft", "known_error": "In our one test on a magnet of a 4d or 5d metal HSE06's gap was about 2 eV wider than the measured one, and in 44 magnetic insulators of 3d metals it missed by 0.7 eV on average."}, "notes": ["The least direct gap is taken within one spin.", "HSE06's band edges were sought on its k-mesh, at points where the ground state's bands lie at or near their edges, and where its own levels pointed to a narrower gap. So a place that symmetry doesn't fix is usually taken from those bands, and is only rough.", "Excitations within a partly filled d shell can absorb light far below this gap.", "An atomic sphere holds only a third to three quarters of a 4d or 5d ion's spin.", "Coordinates of k are in the reciprocal axes of the conventional cell.", "The remaining notes are on the crystal's structure and ground state.", "r²SCAN+rVV10 can choose the wrong magnetic order, or give one to a crystal that really has none."], "caution": "The crystal's structure or ground state is in some doubt; see the notes after the results.", "values": {"band_gap_eV": 3.07, "gap_type": "indirect", "valence_top_at": "zone-boundary point k = (0.5, 0, 0)", "conduction_bottom_at": "near k = (0.23, 0.5, −0.23)", "least_direct_gap_eV": 3.12, "least_direct_gap_at": "near k = (0.39, 0.5, −0.44)", "sizes_of_the_largest_moments_within_atomic_spheres_μB": {"Tc": 0.46, "O": 0.1}}, "structure": {"cell": {"a": 5.414, "b": 4.926, "c": 14.651, "beta": 105.6}, "sites": [["K", "2e", 0, 0.1547, 0.25], ["Tc", "4g", 0.358, 0.2588, 0.6089], ["O", "4g", 0.2471, 0.3875, 0.5033], ["F", "2f", 0.5, 0.9017, 0.25], ["F", "4g", 0.1076, 0.3802, 0.666], ["F", "4g", 0.1875, 0.0751, 0.0942], ["F", "4g", 0.3517, 0.0758, 0.9041], ["F", "4g", 0.4275, 0.4582, 0.3344]], "relaxed_in": "r²SCAN+rVV10", "starting_structure": "a guess, made by putting other elements into another crystal's structure, and relaxing or resizing it with learned potentials"}, "ground_state": {"method": "r²SCAN+rVV10", "program": "dft", "energy_above_hull_meV_per_atom": 0, "band_gap_eV": 1.42, "magnetic_order": "ferromagnetic", "kind_of_order_is_decided_in_this_method": false}, "notes_on_the_results": {"notes": ["Both edges belong to the majority spin.", "The remaining notes are on the crystal's structure and ground state.", "The magnetic order is undecided, since the lowest states are too close to rank with confidence.", "The gap depends on the order: in r²SCAN+rVV10 and on the same k-points, another state, with opposed spins and no net moment, has a gap that is 0.14 eV wider."]}, "run_times": {"this_property": ["HSE06 single point with band energies (28 atoms, 18 k-points, bands at 8 k-points, spin-polarised): 64 s on 16 vCPUs (Intel Xeon)."]}}